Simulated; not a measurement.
{"formula": "ScPd8Sb2", "space_group": "Immm", "property": "plasma frequency and Fermi velocity", "method": {"name": "r²SCAN", "program": "The DFT code and BoltzTraP2 26.3.1", "known_error": "In our tests on 28 metals, its plasma frequencies missed the measured ones by 13% in the median and were mostly too high, most of all in the magnets Fe and FeSn, at 1.7 and 2.6 times the measured."}, "notes": ["BoltzTraP2 interpolated the bands from 4063 irreducible k-points. The sums over the Fermi surface are at 300 K, without spin–orbit coupling. The plasma frequency is Drude's, unscreened. All electrons are taken to have one mean free path λ, which isn't calculated. Correlations that make electrons heavier are left out."], "structure": {"cell": {"a": 4.036, "b": 7.436, "c": 12.338}, "sites": [["Sc", "2a", 0, 0, 0], ["Pd", "4h", 0, 0.2171, 0.5], ["Pd", "4j", 0.5, 0, 0.1488], ["Pd", "8l", 0, 0.2645, 0.1651], ["Sb", "4i", 0, 0, 0.3255]], "relaxed_in": "r²SCAN", "starting_structure": "a calculated one from the Alexandria database"}, "values": {"plasma_frequency_eV": 3.87, "rms_fermi_velocity_1e5_m_per_s": 5.53, "resistivity_times_mean_free_path_1e-16_ohm_m2": 19.3, "lowest_plasma_frequency_eV": 2.97, "highest_plasma_frequency_eV": 4.95, "resistivity_times_mean_free_path_along_best_axis_1e-16_ohm_m2": 12.1, "resistivity_times_mean_free_path_along_worst_axis_1e-16_ohm_m2": 32.6}, "ground_state": {"method": "r²SCAN", "program": "dft", "energy_above_hull_meV_per_atom": 30, "magnetic_order": "none"}, "notes_on_the_results": {"notes": ["The plasma frequency is 4.95 eV along b, 3.42 along c and 2.97 along a, with a root mean square of 3.87. On their own k-mesh, these sums have 0.32 states per eV and atom at the Fermi level.", "The resistivity times λ is 12.1 × 10⁻¹⁶ Ω m² along b, 23.9 along c and 32.6 along a, with a harmonic mean of 19.3."]}, "run_times": {"this_property": ["r²SCAN single point with band energies, 14 runs (11 atoms, 240 k-points): from 10 s (bands at 77 k-points) to 30 s (bands at 813 k-points) on 16 vCPUs (AMD EPYC), summing to 5.0 min.", "BoltzTraP2, band interpolation and Boltzmann transport, 4 runs (11 atoms, 5 bands): from 4 s (77 irreducible k-points) to 10 s (1,319 irreducible k-points) on 4 vCPUs (AMD EPYC), summing to 24 s.", "BoltzTraP2, band interpolation and Boltzmann transport (11 atoms, 5 bands, 4,063 irreducible k-points): 1.8 min on 32 vCPUs (AMD EPYC).", "Together these used 2.3 vCPU-hours."]}}